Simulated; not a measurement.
{"formula": "Ba4Au3Al", "space_group": "Pmm2", "property": "orbital make-up of the electronic states", "method": {"name": "r²SCAN, with Löwdin's projections of the states", "program": "our DFT code", "known_error": "In our tests on 61 crystals, our DFT code and VASP agreed within 0.05 eV on a centre and 1 point on a share nine times in ten, but another choice of orbitals often changes a share by 10 to 60% of itself, and typically moves a centre by 0.1 eV, or by 0.3 for an early metal's d and 0.7 for a metal's p."}, "notes": ["Our DFT code projects the states on free atoms' orbitals, made orthogonal by Löwdin's method, and our own script averages over energy, so counts and shares are approximate.", "A shell's centre is the mean energy of the middle 80% of its filled states, over all its element's atoms, and its marks are the means around their 10% and 90% points. Its count includes its share of the bonds, so a formally empty shell has one too.", "Energies are from the Fermi level, and states are counted down to −12 eV, or −17 for Ba 5p and Al 3p. A shell may have gaps between its marks, so its centre is a mean and needn't be a level. Weight in a distant band can pull a mark far out, and the centre too.", "Densities of states are of both spins, and are converged to about 5%, except beside narrow peaks and in dips. Those at the Fermi level are averaged over about 0.1 eV, so beside a steep edge they take in its tail.", "The rest of the states lies in shells that aren't named, such as most elements' outer s, or in no orbital, as between the atoms. Most metals' empty p shells aren't projected on, so their neighbours' counts and shares take in part of that weight.", "The empty d shell of Ba is projected on for the shares, and not for the counts.", "The d shell of Ba is wide enough to take in part of the neighbours' states, so its weight at the Fermi level can be too high.", "These states are calculated without spin–orbit coupling, which would split Au 5d and Ba 5p."], "values": {"filled_shells": {"Ba 5p": {"electrons_per_atom": 6.0, "centre_eV": -14.32, "lower_mark_eV": -14.7, "upper_mark_eV": -14.1}, "Au 5d": {"electrons_per_atom": 9.8, "centre_eV": -4.67, "lower_mark_eV": -5.3, "upper_mark_eV": -4.0}, "Al 3p": {"electrons_per_atom": 3.0, "centre_eV": -1.5, "lower_mark_eV": -6.2, "upper_mark_eV": -0.2}}, "states_at_the_fermi_level_per_eV_per_atom": 0.61, "mean_states_per_eV_per_atom_in_ranges_from_the_fermi_level": {"−1.5 to 0 eV": 0.48, "−0.3 to 0 eV": 0.71, "0 to 0.3 eV": 0.78, "0 to 1.5 eV": 1.08}, "shares_at_the_fermi_level_percent": {"Ba 5d": 59, "Al 3p": 15, "Au 5d": 3, "the rest": 24}, "states_at_the_fermi_level_per_eV_per_atom_of_its_element": {"Ba 5d": 0.72, "Au 5d": 0.042, "Al 3p": 0.71}}, "structure": {"cell": {"a": 4.683, "b": 4.838, "c": 12.312}, "sites": [["Ba", "1a", 0, 0, 0], ["Ba", "1b", 0, 0.5, 0.2942], ["Ba", "1c", 0.5, 0, 0.5131], ["Ba", "1d", 0.5, 0.5, 0.7793], ["Au", "1a", 0, 0, 0.7185], ["Au", "1b", 0, 0.5, 0.5712], ["Au", "1c", 0.5, 0, 0.1931], ["Al", "1d", 0.5, 0.5, 0.0964]], "relaxed_in": "r²SCAN", "starting_structure": "a calculated one from the Alexandria database"}, "ground_state": {"method": "r²SCAN", "program": "our DFT code", "energy_above_hull_meV_per_atom": 57, "magnetic_order": "none"}, "notes_on_the_results": {"notes": ["Within 1.5 eV of the Fermi level the density of states, per eV and atom and averaged over about 0.1 eV, is highest (1.38) at +0.75 eV. Within 1.5 eV of the Fermi level it is lowest (0.16) at the lower end of that range."]}, "run_times": {"this_property": ["Our DFT code, r²SCAN single point with density of states, 2 runs (8 atoms, 192 k-points, 1,176-point k-mesh for the density of states): 49 to 54 s each on 16 vCPUs (AMD EPYC).", "Of these, the runs added for the analysis of the shells (methods run: r²SCAN) used 14 vCPU-minutes.", "Of these, the runs added for the analysis of the Fermi level (methods run: r²SCAN) used 13 vCPU-minutes.", "A calculation may also rest on runs that weren't added for it."]}}